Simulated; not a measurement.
{"formula": "MgO2", "space_group": "Pa-3", "property": "doping limits", "method": {"name": "r²SCAN supercells of the charged native defects, at one k-point, corrected for their size, and set against HSE06's band edges", "program": "VASP 6.6.1, with our DFT code for the band edges and the permittivity, and pydefect 0.10.1 for the correction", "known_error": "Where two crystals' limits differed by 0.75 eV or more, the one with the lower value had reached the higher measured carrier density in 26 of 26 p-type pairs, mostly against three oxides, and 36 of 47 n-type ones, and in wide gaps the limits can be too hopeful by 0.7 eV or more."}, "notes": ["A limit is the Fermi level at which the first of these native defects costs nothing, and says nothing of whether a dopant dissolves or is shallow.", "The remaining notes are on the crystal's structure and ground state.", "The gap in r²SCAN is typically 20 to 30% too narrow, by our tests."], "caution": "Some of these results are doubtful; see the notes after them.", "values": {"host_band_gap_eV": 6.36, "p_type_limit_above_valence_band_eV": -0.49, "n_type_limit_below_conduction_band_eV": null, "growth_for_these_limits": "the only one that competing phases leave", "are_only_lower_bounds": true}, "structure": {"cell": {"a": 4.834}, "sites": [["Mg", "4a", 0, 0, 0], ["O", "8c", 0.4112, 0.4112, 0.4112]], "relaxed_in": "r²SCAN", "starting_structure": "a calculated one from the Materials Project"}, "ground_state": {"method": "r²SCAN", "program": "our DFT code", "energy_above_hull_meV_per_atom": 121, "magnetic_order": "none"}, "notes_on_the_results": {"notes": ["The limits are from vacancies of Mg and O; the vacancy of a whole O₂ group; interstitial Mg and O; the antisites Mg on O and O on Mg. Net charges are in brackets, with any spin. The elements' usual charges are no guide here, so each is taken with its electrons paired at growing charges of both signs, up to one that is too great for it, and beyond 4 only as far as its ions' full charges lead. One that involves only Mg keeps its usual charge, though. Unpaired electrons are tried where one of those states has a level for them. A listed state needn't be the defect's stable one anywhere in the gap, and at a high charge may include carriers that the host traps beside it. A defect that rebuilds its bonds in a way that wasn't calculated may cost less, which would make a limit too hopeful. No group was calculated as an interstitial. The supercell has 96 atoms, and its images lie 9.7 Å apart. There, at one mean-value k-point, away from Γ, VASP relaxed 65 defect structures with PBEsol, and then, with r²SCAN, each defect's best at each charge that it held. A relaxation stops, often at its first step in the second functional, once it is predicted to gain under 4 meV more in the first or 8 meV in the second, and that gain is counted. One that runs out of steps may have up to 50 meV left. The size correction (after Kumagai and Oba) uses a static permittivity of 6.3.", "Aligned by the mean electrostatic potential, HSE06's valence-band top lies 0.95 eV below r²SCAN's, and its conduction-band bottom 0.75 eV above r²SCAN's, whose gap is 4.66 eV with the supercell's settings. The chemical potentials are bounded by the crystal's competing phases, calculated in our DFT code with r²SCAN at 0 K, and by O₂ at 1000 K and 1 bar, with free energies from CODATA and the NIST-JANAF tables. Any lower form of its own formula is ignored. These energies put the crystal 112 meV per atom above its competing phases of other formulas, so it is taken as level with them, which narrows the chemical potentials' range or fixes them. No growth is in equilibrium with so unstable a crystal. Its own atoms' chemical potentials are on average 0.11 eV higher than those that are used, and one element's may be many times that, which could shift a limit either way.", "p-type limit: −0.49 eV, counted from the valence-band top into the gap, and so inside the band. Only with the Fermi level there would the O₂ vacancy (2+) cost nothing. In a gap this wide, the error in that edge leaves it open whether p-type doping is hindered. This is with chemical potentials, counted from the elements at 0 K, of −5.95 eV for Mg and 0.00 eV for O, in equilibrium with solid MgO from the Materials Project. By these energies the crystal can't form from O₂ at 1000 K and 1 bar (−1.10 eV for O).", "In that growth, with the Fermi level at the valence-band top, the formation energies, in the order in which the donors would pin it, are 0.98 eV for the O₂ vacancy (2+), 2.49 eV for O on Mg (2+, spin 2), 1.50 eV for interstitial O (+, spin 1/2), 3.42 eV for Mg on O (2+), 3.60 eV for interstitial Mg (2+), 2.98 eV for O on Mg (+, spin 3/2), 3.56 eV for the O₂ vacancy (+, spin 1/2) and 4.52 eV for interstitial Mg (+, spin 1/2). Around the O₂ vacancy (2+), its 6 nearest Mg (at first 2.42 Å away) move about 0.2 Å outwards, and its 6 nearest O (at first 2.84 Å away) move about 0.1 Å inwards, counted from where the group's middle was.", "n-type limit: not settled, since a calculation gave no energy for the O₂ vacancy (4−) and O on Mg (4−), which might pin first. The structures that did settle put it at 2.71 eV or more, counted from the conduction-band bottom into the gap. With the Fermi level at that value, the Mg vacancy (2−) costs nothing. This is in the same growth.", "In that growth, with the Fermi level at the conduction-band bottom, the formation energies, in the order in which the acceptors would pin it, are −5.41 eV for the Mg vacancy (2−), −6.19 eV for the O vacancy (3−, spin 1/2), −4.12 eV for the O vacancy (2−), −1.86 eV for the O vacancy (−, spin 1/2), −9.16 eV for the O vacancy (5−, spin 3/2), −7.24 eV for interstitial O (4−, spin 1), −8.95 eV for interstitial O (5−, spin 1/2), −5.02 eV for interstitial O (3−, spin 1/2), −3.30 eV for the O₂ vacancy (2−), −3.29 eV for O on Mg (2−), −1.53 eV for the Mg vacancy (−, spin 1/2), −2.87 eV for interstitial O (2−), −4.85 eV for Mg on O (4−), −0.92 eV for the O₂ vacancy (−, spin 1/2), −2.56 eV for Mg on O (3−, spin 1/2), −0.44 eV for interstitial O (−, spin 1/2), −0.08 eV for O on Mg (−, spin 1/2), 0.46 eV for Mg on O (2−) and 3.09 eV for Mg on O (−, spin 1/2). For the O vacancy (4−) there is only a rough estimate from PBEsol, by which it would pin the Fermi level later. Around the Mg vacancy (2−), its 6 nearest O (at first 2.08 Å away) move about 0.15 Å outwards.", "HSE06 often falls short in a gap this wide. DD-RSH-CAM, a hybrid whose exact exchange follows the crystal's screening in r²SCAN, puts the band edges 9.3 eV apart, by our DFT code and without spin–orbit coupling. In oxides that is often 0.5 eV or more too wide. With its edges in place of HSE06's, the same defects would give a p-type limit of 1.31 eV. That can't be trusted across so large a difference, but the limits from HSE06 are probably too hopeful.", "The O vacancy (2+), the O vacancy (+), the O₂ vacancy (4+), the O₂ vacancy (3+), interstitial O (2+), Mg on O (4+), Mg on O (3+), O on Mg (4+) and O on Mg (3+) are left out, since each doesn't hold that charge here, and takes electrons from the valence band or from distant atoms. Mg on O (+) and O on Mg (3−) are left out, since each gave no energy, so a limit may in truth lie deeper in the gap. Whether a defect holds a charge was tested only in PBEsol or r²SCAN, so a state that is left out might be held with the Fermi level between r²SCAN's band edge and HSE06's. The p-type limit lies beyond r²SCAN's own band edge, so such a state could pin the Fermi level sooner. One of the runs for each of the O vacancy (4−), interstitial O (4−, spin 1), interstitial O (3−, spin 1/2), Mg on O (2−) and Mg on O (3−, spin 1/2) gave no usable energy, so a cheaper form may have been missed.", "A self-trapped hole in the perfect crystal, which isn't counted here, costs nothing with the Fermi level 1.03 eV above the valence-band top, so by this method it pins the Fermi level there first."]}, "run_times": {"this_property": ["Our DFT code, r²SCAN single point (12 atoms, 5×5×5 k-mesh): 5 s on 4 vCPUs (AMD EPYC).", "Our DFT code, HSE06 single point with band energies (12 atoms, 54 k-points, bands at 2 k-points): 20 s on 16 vCPUs (AMD EPYC).", "Our DFT code, r²SCAN single point with band energies (12 atoms, 250 k-points, bands at 4 k-points): 7 s on 4 vCPUs (AMD EPYC).", "Our DFT code, r²SCAN DFPT Γ-point phonons, permittivity and Born charges with their ground state (12 atoms, 5×5×5 k-mesh, further k-points of its own for the field's response): 13 s on 16 vCPUs (AMD EPYC).", "pydefect, finite-size charge corrections, 87 runs: 1 to 3 s each on 4 vCPUs, summing to 3.0 min.", "Our DFT code, r²SCAN DFPT permittivity and Born charges with their ground state (12 atoms, 5×5×5 k-mesh, further k-points of its own for the field's response): 9 s on 4 vCPUs (AMD EPYC).", "Our DFT code, RPA@r²SCAN dielectric matrix at one q-point with its ground state (12 atoms, 4 k-points, 1,014 empty bands, 150 eV screening cutoff): 7 s on 16 vCPUs (AMD EPYC).", "Our DFT code, DD-RSH-CAM single point (12 atoms, 54 k-points): 13 s on 16 vCPUs (AMD EPYC).", "Our DFT code, DD-RSH-CAM's screened stand-in single point with band energies (12 atoms, 54 k-points, bands at 2 k-points): 16 s on 16 vCPUs (AMD EPYC).", "Its runs, timed or not, include those on the perfect crystal, and any on an element, but not those behind its hull of competing phases."]}}